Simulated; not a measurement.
{"material": "amorphous Si₇₄Li₂₀Ca₆ oxide", "nominal_atomic_percent": {"Ca": 2.27, "Li": 7.58, "O": 62.12, "Si": 28.03}, "how_its_cells_were_made": "The learned potential PET-MAD-S 1.6 cooled 6 melts of about 100 atoms (starting temperature 4100 to 4500 K) at 110 to 120 K/ps, with its pressure corrected to DFT's, to 45% of their starting temperature, and then to 300 K in a few ps. VASP, in r²SCAN+rVV10 without spin, then relaxed each glass's atoms and volume at 0 K. Springs kept the hot anions from pairing. So fast a quench leaves more disorder than a real glass has, and the composition may really crystallise or unmix.", "cell": "Number 6 of 6. One cell's values scatter about the glass's.", "atoms_in_the_cell": {"Ca": 2, "Li": 8, "O": 62, "Si": 28}, "structure": {"method": "A learned potential's quench, last relaxed in r²SCAN+rVV10 by our DFT code.", "cubic_cell_side_angstrom": 11.128, "positions_angstrom": {"Ca": [[4.99, 3.28, 6.92], [0.26, 6.36, 9.2]], "Li": [[1.43, 4.44, 2.12], [1.82, 6.97, 1.32], [7.17, 10.09, 8.79], [7.35, 3.39, 8.74], [10.29, 10.15, 8.1], [1.73, 0.9, 7.94], [0.11, 4.05, 7.26], [3.44, 5.1, 4.38]], "O": [[0.71, 6.11, 2.48], [10.72, 8.37, 3.41], [3.52, 2.01, 1.17], [0.84, 3.94, 8.96], [1.94, 8.04, 8.39], [8.37, 0.25, 0.44], [6.2, 10.2, 4.53], [10.07, 6.13, 4.58], [10.66, 1.1, 10.59], [7.65, 8.03, 8.94], [7.21, 2.46, 1.72], [5.94, 7.93, 3.39], [9.26, 6.6, 2.11], [8.33, 8.71, 4.23], [9.99, 10.66, 4.81], [6.02, 6.78, 7.3], [8.44, 6.71, 6.69], [3.89, 7.95, 6.65], [7.69, 0.55, 5.99], [5.14, 2.38, 3.32], [8.55, 8.84, 0.12], [4.46, 9.01, 1.41], [6.32, 4.67, 2.85], [0.16, 0.36, 7.03], [1.72, 8.8, 5.68], [6.23, 9.95, 10.78], [7.51, 2.73, 4.35], [5.37, 11.01, 6.94], [2.84, 1.37, 3.5], [5.63, 4.18, 8.89], [2.9, 10.29, 7.56], [8.45, 4.5, 0.69], [4.91, 2.13, 10.19], [5.34, 4.43, 0.43], [3.59, 10.49, 5.1], [6.89, 6.51, 0.98], [3.79, 6.28, 8.63], [3.78, 10.9, 10.85], [2.3, 1.72, 9.9], [3.18, 4.1, 10.23], [10.89, 5.86, 7.09], [9.18, 6.53, 10.54], [9.64, 2.1, 5.84], [4.15, 5.27, 6.14], [3.39, 1.62, 6.78], [7.17, 9.87, 2.14], [3.02, 3.97, 2.95], [3.28, 8.23, 3.58], [8.75, 11.11, 8.96], [4.14, 8.48, 9.97], [2.05, 6.85, 10.65], [0.54, 1.38, 4.51], [7.26, 2.96, 6.95], [7.2, 9.19, 6.81], [1.58, 10.24, 3.44], [4.44, 6.42, 1.99], [10.28, 8.41, 9.12], [0.95, 3.22, 0.39], [8.38, 2.4, 10.35], [0.79, 0.99, 1.85], [9.82, 2.49, 1.5], [10.23, 8.33, 6.01]], "Si": [[7.57, 10.0, 0.61], [6.57, 3.06, 3.09], [9.06, 0.86, 10.21], [4.79, 3.79, 10.17], [9.97, 6.7, 6.11], [2.55, 9.43, 4.43], [8.47, 6.09, 0.84], [1.4, 0.72, 3.33], [5.74, 5.49, 1.56], [4.45, 6.49, 7.14], [0.02, 1.91, 0.79], [3.64, 1.37, 10.84], [1.78, 3.31, 10.06], [8.01, 2.15, 5.82], [9.88, 9.08, 4.61], [4.54, 7.92, 2.6], [3.01, 7.39, 9.52], [6.62, 10.51, 6.04], [8.98, 8.04, 9.9], [3.8, 0.11, 6.54], [6.97, 9.17, 3.56], [3.62, 2.53, 2.71], [8.43, 2.92, 0.79], [4.65, 9.57, 11.04], [10.54, 6.75, 3.13], [2.56, 8.77, 7.08], [7.34, 7.65, 7.38], [10.65, 0.8, 5.65]]}}, "density": {"method": "The volume that VASP's r²SCAN+rVV10 gave after the learned potential's quench.", "known_error": "It was 4% from the measured density (root mean square) in 45 oxide glasses and dense films.", "g_per_cm3": 2.31}, "thermal_conductivity": {"method": "Calculated by the harmonic theory of Allen and Feldman, in r²SCAN+rVV10 without spin, by our plane-wave PAW DFT code. That relaxed the cell's atoms again at its volume, to 0.003 eV/Å, and found its force constants by perturbation theory, at 500 eV and Γ. They were interpolated to 4×4×4 wavevectors, with the long-ranged forces of the Born charges. A mode's diffusivity sums its couplings to the others by the heat flux, and we gave that sum's delta function a Gaussian's standard deviation of 1.4 meV, which is four spacings of the lower half of the modes. The modes have Bose–Einstein statistics, and the structure is frozen at every temperature. Anharmonicity, the long free paths of sound waves, any electrons' heat and a film's interfaces are left out.", "known_error": "It usually reads low, and it failed its check on films. For about 55 bulk oxide glasses at room temperature, it gave a median 0.8 of the measured value, and 0.65 to 1.1 for eight in ten. About a quarter of those were measured as diffusivities, which we multiplied by our own heat capacities. For 19 oxide and nitride films the median was 0.8 too, but that range was 0.5 to 1.6, and it predicted the changes between one laboratory's films no better than assuming none. In–Zn and In–Ga–Zn oxides read 0.45 to 0.75, and no oxide of Hf or Zr could be checked. Other temperatures are nearly unchecked, and the cold values can be much lower still, as Si₃N₄'s was at 100 K.", "cautions": ["Some of these results are doubtful; see the notes after them."], "at_300_k_w_per_m_k": 0.899, "along_x_y_and_z_at_300_k_w_per_m_k": [0.889, 0.865, 0.944], "by_temperature_w_per_m_k": {"100 K": 0.455, "150 K": 0.627, "200 K": 0.748, "250 K": 0.834, "300 K": 0.899, "400 K": 0.988, "500 K": 1.04, "600 K": 1.08}, "notes_on_the_results": {"cautions": ["In this cell, some interpolated modes away from Γ are imaginary, and are left out."]}}, "dielectric_response": {"method": "Perturbation theory in r²SCAN+rVV10 by our DFT code, on a shifted 2×2×2 mesh, with the ions' part from the harmonic modes at Γ. One soft mode can dominate that part in a cell.", "known_error": "These weren't themselves checked against measurements. In 356 oxide cells both constants were a median 2% above those of a method in VASP, whose static constant erred by about 25% against measured oxides. That one was 1.6 to 1.8 times too high for five of nine films with much La or Zr, and only 0.4 to 0.6 of the four highest measured constants, those of Nb₂O₅, SrTa₂O₆, LaLuO₃ and a bismuth borate.", "electronic_dielectric_constant": 2.27, "static_dielectric_constant": 5.55, "mean_born_charges_e": {"Ca": 2.27, "Li": 1.07, "O": -1.63, "Si": 3.14}}, "run_times": ["r²SCAN+rVV10 relaxation, perturbation theory with a field and Allen–Feldman sums in our DFT code (100 atoms): 465 s on 16 vCPUs (AMD EPYC)."]}